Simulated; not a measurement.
{"formula": "Mg2NiNb2O8", "space_group": "C2/c", "property": "electronic permittivity and Born charges", "method": {"name": "HSE06 perturbation theory, with the ions held, on the structure from r²SCAN+U (U = 2.4 eV on Ni), in its magnetic order", "program": "dft", "known_error": "In our tests of HSE06 on 15 magnetic insulators, beside four in which it gave no value or didn't finish, the electronic permittivity was typically 6% from the measured one, and no crystal's mean error was much over 10%, except in two compounds of Eu, whose values were 20 and 51% too high."}, "notes": ["The indices and the reflectance, at normal incidence, hold well below the gap and above the vibrations, and the polarisability is by Clausius and Mossotti's relation. A single permittivity is a mean over directions, and the single index and the reflectance follow from the mean electronic permittivity. The principal indices are listed lowest first, and the birefringence is their spread.", "Tensors have x along a and y in the plane of a and b, and a Born tensor is that of the atom at its site's listed position, with a row for each direction of the field. An element's sites are numbered in the structure's order.", "The structure's stability wasn't tested in HSE06.", "The remaining notes are on the crystal's structure and ground state.", "In our tests on oxides of divalent Mn or Ni, the gap in r²SCAN with a U was mostly too narrow, by up to 1.8 eV.", "r²SCAN+U can choose the wrong magnetic order, or give one to a crystal that really has none."], "caution": "The crystal's structure or ground state is in some doubt; see the notes after the results.", "values": {"electronic_permittivity": 4.15, "refractive_index": 2.04, "principal_refractive_indices": [2.01, 2.016, 2.087], "birefringence": 0.077, "reflectance_below_the_gap": 0.117, "electronic_polarisability_Å3_per_formula_unit": 17.4, "electronic_permittivity_tensor": [[4.08, 0, -0.1], [0, 4.07, 0], [-0.1, 0, 4.32]], "born_charges_e": [{"site": "Mg", "mean": 2.29, "tensor": [[2.69, -0.03, 0], [-0.18, 2.08, 0.15], [-0.05, -0.41, 2.08]]}, {"site": "Ni", "mean": 2.49, "tensor": [[2.62, 0, -0.03], [0, 2.59, 0], [-0.01, 0, 2.25]]}, {"site": "Nb", "mean": 5.67, "tensor": [[5.07, -0.02, -0.28], [-0.32, 5.47, -0.24], [-0.35, 0.21, 6.45]]}, {"site": "O1", "mean": -2.22, "tensor": [[-2.21, -1.25, 0.84], [-1.25, -2.59, 0.71], [0.82, 0.59, -1.85]]}, {"site": "O2", "mean": -2.42, "tensor": [[-1.59, -0.5, -0.5], [-0.43, -2.3, 0.93], [-0.57, 0.95, -3.37]]}, {"site": "O3", "mean": -2.31, "tensor": [[-2.54, 0.2, -0.57], [0.19, -1.81, -0.44], [-0.46, -0.47, -2.57]]}, {"site": "O4", "mean": -2.25, "tensor": [[-2.74, 0.88, 0.53], [1.0, -2.15, -0.47], [0.61, -0.32, -1.87]]}]}, "structure": {"cell": {"a": 18.766, "b": 5.921, "c": 5.117, "beta": 90.69}, "sites": [["Mg", "8f", 0.2292, 0.1409, 0.253], ["Ni", "4e", 0, 0.1454, 0.25], ["Nb", "8f", 0.1141, 0.3297, 0.7551], ["O", "8f", 0.0581, 0.121, 0.9155], ["O", "8f", 0.0692, 0.3878, 0.4162], ["O", "8f", 0.1868, 0.3964, 0.0415], ["O", "8f", 0.19, 0.145, 0.6142]], "relaxed_in": "r²SCAN+U (U = 2.4 eV on Ni)", "starting_structure": "a calculated one from the Materials Project"}, "ground_state": {"method": "r²SCAN+U", "program": "dft", "energy_above_hull_meV_per_atom": 26, "magnetic_order": "ferromagnetic", "kind_of_order_is_decided_in_this_method": false}, "notes_on_the_results": {"notes": ["The remaining notes are on the crystal's structure and ground state.", "The magnetic order is undecided, since the lowest states are too close to rank with confidence."]}, "run_times": {"this_property": ["HSE06 single point (26 atoms, 15 k-points, spin-polarised): 24 s on 16 vCPUs (AMD EPYC).", "HSE06 DFPT permittivity and Born charges with their ground state (26 atoms, 15 k-points, spin-polarised): 7.8 min on 32 vCPUs (AMD EPYC).", "Together these used 4.3 vCPU-hours."]}}